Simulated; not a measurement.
{"formula": "LiPdGaF6", "space_group": "P-31c", "property": "refractive index and optical absorption", "method": {"name": "r²SCAN by independent particles, moved to HSE06's gap, without excitons, local fields, phonons or spin–orbit coupling", "program": "dft", "known_error": "We have no test on magnets, and in our tests on 54 other crystals with direct gaps over 1.2 eV, it missed the refractive index measured below the gap by 3% on average."}, "notes": ["In a magnet one shift for all transitions is crude, and those within an ion's own shell, which colour many such crystals, are missing.", "The onsets share the error of HSE06's gap. In our one test on a magnet of a 4d or 5d metal HSE06's gap was about 2 eV wider than the measured one, and in 44 magnetic insulators of 3d metals it missed by 0.7 eV on average.", "Coordinates of k are in the reciprocal axes of the conventional cell.", "The remaining notes are on the crystal's structure and ground state.", "r²SCAN can choose the wrong magnetic order, or give one to a crystal that really has none."], "caution": "The crystal's structure or ground state is in some doubt; see the notes after the results.", "structure": {"cell": {"a": 5.056, "c": 9.228}, "sites": [["Li", "2c", "1/3", "2/3", 0.25], ["Pd", "2b", 0, 0, 0], ["Ga", "2d", "2/3", "1/3", 0.25], ["F", "12i", 0.0149, 0.3622, 0.6364]], "relaxed_in": "r²SCAN", "starting_structure": "a calculated one from the Materials Project"}, "values": {"refractive_index_at_long_wavelengths": 1.56, "electronic_permittivity": 2.45, "refractive_index_at_589_nm": 1.58, "refractive_index_at_589_nm_by_polarisation": {"across c": 1.58, "along c": 1.59}, "birefringence_at_long_wavelengths": 0.005, "birefringence_at_589_nm": 0.008, "abbe_number": 39, "onset_of_direct_absorption_at_1_per_μm_eV": 4.4, "onset_above_band_gap_eV": 0.01, "onset_of_direct_absorption_at_10_per_μm_eV": 4.4, "direct_absorption_at_589_nm_per_μm": 0, "efficiency_of_an_ideal_solar_cell_0.5_μm_thick_by_direct_absorption_percent": 0.0}, "ground_state": {"method": "r²SCAN", "program": "dft", "energy_above_hull_meV_per_atom": 0, "magnetic_order": "antiferromagnetic"}, "notes_on_the_results": {"notes": ["Every transition is moved up by 1.81 eV, which makes the least direct gap 4.40 eV, as in HSE06. That is also its band gap, to within 0.02 eV.", "The transition across r²SCAN's least direct gap, at a point near k = (0.42, −0.04, 0.27), is weak: its Kane energy 2|p|²/m is 0.04 eV, as a mean over polarisations (0.05 across c and 0.03 along c). No transition at that point up to 3.0 eV higher has a mean Kane energy of 1 eV. But absorption is strong just above that gap, so the transition across the least direct gap doesn't describe the edge.", "Up to 11 eV, the mean ε₂, smoothed, has peaks of 1.6 at 4.5 eV, 0.18 at 5.3 eV, 2.3 at 7.4 eV and 0.82 at 9.4 eV.", "The remaining notes are on the crystal's structure and ground state.", "Without a U, the gap in r²SCAN of a compound with moments on an open d shell can be several times too narrow."]}, "run_times": {"this_property": ["HSE06 single point with band energies (18 atoms, 48 k-points, bands at 4 k-points, spin-polarised): 39 s on 16 vCPUs (AMD EPYC).", "r²SCAN single point with independent-particle optics, 2 runs (18 atoms, 256 k-points, spin-polarised): 28 s (1 k-point for the optics, 37 empty bands) and 7.2 min (58 empty bands) on 16 vCPUs (AMD EPYC).", "Together these used 2.2 vCPU-hours."]}}